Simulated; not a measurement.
{"formula": "Cs2AgInCl6", "space_group": "Fm-3m", "property": "the band gap in LAK, TASK, mTASK or HLE17, semilocal stand-ins for a hybrid", "method": {"name": "a meta-GGA made for gaps, starting from the crystal as relaxed in r²SCAN+rVV10", "program": "VASP 6.6.1", "settings": {"functional": "LAK"}, "run_in": "LAK", "in_general": "Each meta-GGA is self-consistent on the ground state's structure and magnetic order, without spin–orbit coupling. In our tests against measured gaps, mean errors for s–p semiconductors and wide-gap insulators were: TASK +0.1 and −0.5 eV, mTASK +0.4 and +0.5, LAK −0.2 and −2.4, HLE17 −0.3 and −1.7, and r²SCAN −0.6 and −2.5. All were low for oxides with empty d shells, and TASK averaged −0.7 in oxides and fluorides. VASP gives the levels, and our own scripts find the band edges. Any check in GPAW calls Libxc through a wrapper of our own for LAK and HLE17, and makes some of its PAW files afresh."}, "values": {"band_gap_in_LAK_in_eV": 2.0, "excess_of_the_least_direct_gap_over_the_band_gap_in_LAK_in_eV": 0}, "structure": {"cell": {"a": 10.423}, "sites": [["Cs", "8c", 0.25, 0.25, 0.25], ["Ag", "4a", 0, 0, 0], ["In", "4b", 0.5, 0.5, 0.5], ["Cl", "24e", 0.2576, 0, 0]], "relaxed_in": "r²SCAN+rVV10", "starting_structure": "a measured one from the Crystallography Open Database"}, "notes_on_the_results": {"notes": ["Band gap in LAK, by VASP, on the structure that r²SCAN+rVV10 gave: 2.00 eV, direct, at Γ.", "Band gap in r²SCAN+rVV10 itself, by our DFT code in the ground state: 1.54 eV, direct, at Γ."]}, "run_times": {"this_calculation": ["VASP, LAK ground state and band-edge search (10 atoms, 3×3×3 k-mesh): 3.0 min on 16 vCPUs (AMD EPYC)."]}}